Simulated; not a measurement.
{"material": "SnSe₂ on Mo₀.₅W₀.₅Te₂", "family": "stacked monolayers of unlike semiconductors", "design": {"first": "Mo0.5W0.5Te2", "second": "SnSe2"}, "what": "The band offsets of one monolayer on another. The barrier for an electron is the second sheet's conduction edge less the first's, and for a hole the first's valence edge less the second's. Where a sheet's two faces are of different elements, the one named last faces the other sheet. A polar sheet's free structure may be given either way up. No sheet's stability was tested. Structures are Cartesian, in Å.", "method": "Each free sheet is relaxed in r²SCAN+rVV10 within its structure type, after a rough relaxation in PBEsol. Its band edges against the vacuum are HSE06's, with r²SCAN's shift by spin–orbit coupling. A slightly strained common cell, relaxed in r²SCAN+rVV10, adds the dipole that joining makes. It stands for a twisted or incommensurate stack, on which the spacing and binding depend. The sheets' mixing of states and screening of each other are left out, as are excitons, and an alloy is one ordered cell. All is in VASP, without spin polarisation.", "check_against_measurements": {"summary": "No barrier for electrons was scored against a measurement in this family. Five between dichalcogenides of Mo, W or Pt were missed by 0.07 eV on average (Baranowski 2017, Li 2021, Catanzaro 2023, Zhao 2024, Zhang 2025). The one that was found for another sheet, from MoS₂ into BN, is converted from two measurements for holes that disagree (Xing 2020, Huberich 2026), and the calculation is 1.3 eV under their mean. The barrier for holes failed its check, mostly through doubtful measurements that it missed by up to 2.8 eV, as from WSe₂ into SnS₂ (Zribi 2019). It was 0.4 to 0.5 eV too small into BN from three dichalcogenides (Ulstrup 2019, Sushko 2020, Magorrian 2022), and 0.4 too large from MoSe₂ into PbI₂ (Xiao 2020). From WS₂ into GaS it is 0.97 eV, against 0.58 for stoichiometric GaS and 0.92 for a sulphur-poor film (Lu 2021). The least change below is a guess from those misses. No binding energy was checked.", "properties": {"barrier for electrons": {"bar": "unchecked", "least_change_taken_as_resolved": "0.6 eV"}}, "failed": {"barrier for holes": "an error in a change of 1.12 eV, against a bar of 0.35 and 1.07 for predicting no change, mostly through three doubtful measurements among nine"}}, "warnings": ["The telluride alloy is in its prismatic form. Grown crystals with over about 8% of W are distorted semimetals instead (Rhodes et al., arXiv:1610.02480)."], "caution": "Some of these results are doubtful; see the notes after them.", "first": {"name": "Mo0.5W0.5Te2", "formula": "MoWTe4", "structure_type": "trigonal prisms, with the metals ordered in a 2×2 cell", "edges_against_the_facing_vacuum_eV": {"r2SCAN": {"valence": -4.936, "conduction": -3.776}, "HSE06": {"valence": -5.115, "conduction": -3.632}, "HSE06_with_spin_orbit_shift": {"valence": -4.917, "conduction": -3.631}}, "edges_in_this_cell's_zone": ["K", "K"], "gap_eV": 1.286, "least_direct_gap_eV": 1.286, "vacuum_rise_from_far_to_facing_side_eV": 0.0, "before_relaxing": {"symbols": ["Te", "Mo", "Te", "Te", "Mo", "Te", "Te", "W", "Te", "Te", "W", "Te"], "cell": [[7.1788, 0.0, 0.0], [-3.5894, 6.217023, 0.0], [0.0, 0.0, 17.58497]], "positions": [[0.0, 2.072341, 7.0], [0.0, 0.0, 8.792485], [0.0, 2.072341, 10.58497], [-1.7947, 5.180853, 7.0], [-1.7947, 3.108512, 8.792485], [-1.7947, 5.180853, 10.58497], [3.5894, 2.072341, 7.0], [3.5894, 0.0, 8.792485], [3.5894, 2.072341, 10.58497], [1.7947, 5.180853, 7.0], [1.7947, 3.108512, 8.792485], [1.7947, 5.180853, 10.58497]]}, "relaxed": {"symbols": ["Te", "Mo", "Te", "Te", "Mo", "Te", "Te", "W", "Te", "Te", "W", "Te"], "cell": [[7.086138, -5.8e-05, 0.0], [-3.543119, 6.136863, 0.0], [0.0, 0.0, 17.595592]], "positions": [[-0.000896, 2.045103, 7.0], [0.002971, 0.001715, 8.797796], [-0.000896, 2.045103, 10.595592], [-1.772456, 5.113535, 7.0], [-1.768588, 3.070147, 8.797796], [-1.772456, 5.113535, 10.595592], [3.544124, 2.046201, 7.002349], [-0.003405, 6.134897, 8.797796], [3.544124, 2.046201, 10.593243], [1.772564, 5.114632, 7.002349], [1.768154, 3.066465, 8.797796], [1.772564, 5.114632, 10.593243]]}}, "second": {"name": "SnSe2", "formula": "SnSe2", "structure_type": "octahedra, like CdI₂", "edges_against_the_facing_vacuum_eV": {"r2SCAN": {"valence": -6.34, "conduction": -5.214}, "HSE06": {"valence": -6.574, "conduction": -5.08}, "HSE06_with_spin_orbit_shift": {"valence": -6.52, "conduction": -5.068}}, "edges_in_this_cell's_zone": ["Γ", "M"], "gap_eV": 1.452, "least_direct_gap_eV": 1.83, "vacuum_rise_from_far_to_facing_side_eV": -0.0, "before_relaxing": {"symbols": ["Se", "Sn", "Se"], "cell": [[3.7037, 0.0, 0.0], [-1.85185, 3.207498, 0.0], [0.0, 0.0, 16.922763]], "positions": [[-0.0, 2.138332, 7.0], [0.0, 0.0, 8.461381], [1.85185, 1.069166, 9.922763]]}, "relaxed": {"symbols": ["Se", "Sn", "Se"], "cell": [[3.819432, 0.0, 0.0], [-1.909716, 3.307725, 0.0], [0.0, 0.0, 17.158352]], "positions": [[-0.0, 2.20515, 7.0], [-0.0, 0.0, 8.579176], [1.909716, 1.102575, 10.158352]]}}, "alignment": "type II or III, which this method doesn't settle. In the free sheets the conduction edge of SnSe₂ is 0.15 eV below the valence edge of Mo₀.₅W₀.₅Te₂, and with the dipole it is 0.20 eV above", "barriers_from_first_into_second_eV": {"electron": -1.083, "hole": 1.249}, "stack": {"principal_strains": [[-0.014, -0.0141], [0.0147, 0.0147]], "spacing_A": 3.656, "rigid_binding_meV_per_A2": 15.36, "rise_of_second_sheet_by_the_dipole_eV": 0.354, "before_relaxing": {"symbols": ["Te", "Mo", "Te", "Te", "Mo", "Te", "Te", "W", "Te", "Te", "W", "Te", "Te", "Mo", "Te", "Te", "Mo", "Te", "Te", "W", "Te", "Te", "W", "Te", "Te", "Mo", "Te", "Te", "Mo", "Te", "Te", "W", "Te", "Te", "W", "Te", "Te", "Mo", "Te", "Te", "Mo", "Te", "Te", "W", "Te", "Te", "W", "Te", "Se", "Sn", "Se", "Se", "Sn", "Se", "Se", "Sn", "Se", "Se", "Sn", "Se", "Se", "Sn", "Se", "Se", "Sn", "Se", "Se", "Sn", "Se", "Se", "Sn", "Se", "Se", "Sn", "Se", "Se", "Sn", "Se", "Se", "Sn", "Se", "Se", "Sn", "Se", "Se", "Sn", "Se"], "cell": [[13.973156, 0.0, 0.0], [-6.98668, 12.101168, 0.0], [0.0, 0.0, 24.182944]], "positions": [[-0.000884, 2.01636, 7.0], [0.002929, 0.001691, 8.797796], [-0.000884, 2.01636, 10.595592], [-1.747554, 5.041652, 7.0], [-1.74374, 3.026983, 8.797796], [-1.747554, 5.041652, 10.595592], [3.494329, 2.017471, 7.002349], [-0.003359, 6.048674, 8.797796], [3.494329, 2.017471, 10.593243], [1.747658, 5.042763, 7.002349], [1.743311, 3.023382, 8.797796], [1.747658, 5.042763, 10.593243], [-3.494224, 8.066944, 7.0], [-3.490411, 6.052275, 8.797796], [-3.494224, 8.066944, 10.595592], [-5.240894, 11.092236, 7.0], [-5.23708, 9.077567, 8.797796], [-5.240894, 11.092236, 10.595592], [0.000989, 8.068055, 7.002349], [-3.496699, 12.099258, 8.797796], [0.000989, 8.068055, 10.593243], [-1.745682, 11.093346, 7.002349], [-1.750029, 9.073965, 8.797796], [-1.745682, 11.093346, 10.593243], [6.985694, 2.01636, 7.0], [6.989507, 0.001691, 8.797796], [6.985694, 2.01636, 10.595592], [5.239024, 5.041652, 7.0], [5.242838, 3.026983, 8.797796], [5.239024, 5.041652, 10.595592], [10.480907, 2.017471, 7.002349], [6.983219, 6.048674, 8.797796], [10.480907, 2.017471, 10.593243], [8.734236, 5.042763, 7.002349], [8.729889, 3.023382, 8.797796], [8.734236, 5.042763, 10.593243], [3.492354, 8.066944, 7.0], [3.496167, 6.052275, 8.797796], [3.492354, 8.066944, 10.595592], [1.745684, 11.092236, 7.0], [1.749498, 9.077567, 8.797796], [1.745684, 11.092236, 10.595592], [6.987567, 8.068055, 7.002349], [3.489879, 12.099258, 8.797796], [6.987567, 8.068055, 10.593243], [5.240896, 11.093346, 7.002349], [5.236549, 9.073965, 8.797796], [5.240896, 11.093346, 10.593243], [9.983713, 1.411145, 17.182944], [11.595987, 2.962577, 15.603768], [9.446266, 3.58315, 14.024592], [7.296544, 4.203723, 17.182944], [8.908818, 5.755154, 15.603768], [6.759097, 6.375727, 14.024592], [6.221717, 0.480286, 17.182944], [7.833992, 2.031718, 15.603768], [5.68427, 2.652291, 14.024592], [4.609375, 6.9963, 17.182944], [6.221649, 8.547731, 15.603768], [4.071928, 9.168304, 14.024592], [3.534548, 3.272863, 17.182944], [5.146823, 4.824295, 15.603768], [2.997101, 5.444868, 14.024592], [-4.526958, 11.650595, 17.182944], [4.071996, 1.100859, 15.603768], [1.922274, 1.721432, 14.024592], [1.922206, 9.788877, 17.182944], [3.53448, 11.340309, 15.603768], [1.384759, 11.960881, 14.024592], [0.847379, 6.065441, 17.182944], [2.459654, 7.616872, 15.603768], [0.309932, 8.237445, 14.024592], [-0.227447, 2.342004, 17.182944], [1.384827, 3.893436, 15.603768], [-0.764895, 4.514009, 14.024592], [5.684202, 10.719736, 17.182944], [0.31, 0.17, 15.603768], [12.133435, 0.790573, 14.024592], [-1.83979, 8.858018, 17.182944], [-0.227515, 10.409449, 15.603768], [-2.377237, 11.030022, 14.024592], [11.05854, 5.134582, 17.182944], [-1.302342, 6.686013, 15.603768], [-3.452064, 7.306586, 14.024592], [8.371371, 7.927159, 17.182944], [-3.989511, 9.47859, 15.603768], [7.833924, 10.099163, 14.024592]]}, "relaxed": {"symbols": ["Te", "Mo", "Te", "Te", "Mo", "Te", "Te", "W", "Te", "Te", "W", "Te", "Te", "Mo", "Te", "Te", "Mo", "Te", "Te", "W", "Te", "Te", "W", "Te", "Te", "Mo", "Te", "Te", "Mo", "Te", "Te", "W", "Te", "Te", "W", "Te", "Te", "Mo", "Te", "Te", "Mo", "Te", "Te", "W", "Te", "Te", "W", "Te", "Se", "Sn", "Se", "Se", "Sn", "Se", "Se", "Sn", "Se", "Se", "Sn", "Se", "Se", "Sn", "Se", "Se", "Sn", "Se", "Se", "Sn", "Se", "Se", "Sn", "Se", "Se", "Sn", "Se", "Se", "Sn", "Se", "Se", "Sn", "Se", "Se", "Sn", "Se", "Se", "Sn", "Se"], "cell": [[13.973156, 0.0, 0.0], [-6.98668, 12.101168, 0.0], [0.0, 0.0, 24.426037]], "positions": [[-0.002464, 2.015438, 7.006622], [0.003939, 0.002895, 8.826651], [-0.002991, 2.017228, 10.649717], [-1.750898, 5.039487, 7.00258], [-1.744253, 3.027868, 8.825432], [-1.756111, 5.046651, 10.639466], [3.496647, 2.019741, 7.008123], [-0.006676, 6.045338, 8.816353], [3.500875, 2.017859, 10.643132], [1.749786, 5.041506, 7.006794], [1.743205, 3.021412, 8.824387], [1.741656, 5.040821, 10.639499], [-3.498161, 8.066507, 7.0], [-3.492944, 6.055466, 8.819676], [-3.495671, 8.076077, 10.6324], [-5.242981, 11.09304, 7.004142], [-5.238402, 9.081318, 8.82074], [-5.235935, 11.096822, 10.643536], [0.002751, 8.067418, 7.001145], [-3.494623, 12.101042, 8.819645], [-0.00279, 8.066335, 10.621864], [-1.743515, 11.096519, 7.002445], [-1.751305, 9.075198, 8.811013], [-1.735603, 11.094353, 10.626143], [6.985455, 2.017482, 7.00424], [6.995117, 0.002877, 8.817299], [6.991544, 2.013075, 10.645809], [5.238172, 5.040431, 7.00592], [5.246399, 3.027646, 8.825482], [5.237356, 5.039436, 10.651354], [10.482368, 2.01847, 7.009154], [6.980713, 6.049336, 8.825184], [10.481698, 2.016972, 10.644645], [8.733756, 5.043819, 7.008216], [8.73041, 3.02461, 8.82424], [8.733737, 5.048917, 10.643961], [3.492577, 8.064006, 7.003073], [3.496224, 6.048995, 8.823585], [3.48636, 8.05865, 10.642117], [1.746519, 11.09154, 7.001312], [1.751359, 9.074438, 8.815355], [1.74767, 11.082547, 10.635889], [6.987782, 8.068535, 7.008429], [3.490825, 12.097739, 8.82314], [6.987643, 8.071776, 10.644173], [5.243061, 11.093737, 7.009419], [5.234499, 9.071714, 8.824243], [5.24208, 11.090456, 10.644782], [9.985711, 1.408171, 17.424536], [11.595813, 2.960036, 15.8634], [9.447644, 3.581448, 14.291495], [7.295988, 4.201973, 17.421556], [8.908262, 5.75359, 15.862604], [6.760077, 6.372447, 14.29029], [6.219323, 0.480288, 17.423351], [7.834767, 2.031476, 15.862276], [5.676856, 2.653737, 14.291611], [4.611433, 6.998639, 17.422726], [6.222547, 8.548809, 15.861911], [4.073478, 9.178543, 14.294762], [3.531016, 3.274515, 17.423153], [5.146084, 4.824295, 15.859202], [3.004477, 5.449869, 14.294494], [-4.529953, 11.653813, 17.425497], [4.069799, 1.103538, 15.863989], [1.919305, 1.717577, 14.289824], [1.925169, 9.790302, 17.426037], [3.536914, 11.340264, 15.86419], [1.377005, 11.972755, 14.29912], [0.847109, 6.064432, 17.423763], [2.461592, 7.616689, 15.865441], [0.316502, 8.242417, 14.30898], [-0.229835, 2.341308, 17.425529], [1.382753, 3.892271, 15.86345], [-0.752474, 4.510205, 14.296183], [5.686396, 10.722694, 17.424138], [0.310018, 0.171597, 15.864108], [12.133835, 0.793476, 14.290106], [-1.840401, 8.857578, 17.4251], [-0.226329, 10.409997, 15.868727], [-2.388708, 11.025925, 14.305573], [-2.9145, 5.129027, 17.424478], [-1.303249, 6.683887, 15.867716], [-3.448365, 7.293657, 14.303145], [8.372721, 7.927859, 17.42319], [-3.991169, 9.480727, 15.866653], [7.828086, 10.091704, 14.2936]]}}, "notes_on_the_results": {"warnings": ["Whatever its alignment is said to be, the junction has next to no gap, by HSE06's or r²SCAN's edges or at the k-points of the strained stack. Electrons can then cross between the sheets, which the stack's coarse k-mesh counts badly, so the dipole, the barriers and the type of alignment are unreliable."]}, "run_times": ["r²SCAN+rVV10 relaxation of a free sheet in VASP, on 5×5 k-points (12 atoms): 1,898 s on 16 vCPUs (Intel Xeon).", "r²SCAN and HSE06 bands of a free sheet in VASP, on 6×6 k-points (12 atoms): 557 s on 60 vCPUs (Intel Xeon).", "r²SCAN bands of a free sheet with spin–orbit coupling in VASP, on 6×6 k-points (12 atoms): 683 s on 60 vCPUs (Intel Xeon).", "r²SCAN+rVV10 relaxation of a free sheet in VASP, on 8×8 k-points (3 atoms): 211 s on 16 vCPUs (AMD EPYC).", "r²SCAN and HSE06 bands of a free sheet in VASP, on 12×12 k-points (3 atoms): 139 s on 16 vCPUs (Intel Xeon).", "r²SCAN bands of a free sheet with spin–orbit coupling in VASP, on 24×24 k-points (3 atoms): 206 s on 16 vCPUs (AMD EPYC).", "r²SCAN+rVV10 search for the stack's spacing in VASP, on 2×2 k-points (87 atoms): 5,194 s on 60 vCPUs (AMD EPYC).", "r²SCAN+rVV10 relaxation of the stack in VASP, on 2×2 k-points (87 atoms): 3,439 s on 60 vCPUs (AMD EPYC).", "r²SCAN+rVV10 energy and dipole of the stack in VASP, on 2×2 k-points (87 atoms): 1,542 s on 60 vCPUs (AMD EPYC).", "r²SCAN+rVV10 energy and dipole of the stack's lower sheet in VASP, on 2×2 k-points (48 atoms): 1,249 s on 60 vCPUs (AMD EPYC).", "r²SCAN+rVV10 energy and dipole of the stack's upper sheet in VASP, on 2×2 k-points (39 atoms): 494 s on 60 vCPUs (AMD EPYC)."]}